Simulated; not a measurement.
{"formula": "Co2FeGe", "space_group": "Fm-3m", "property": "relaxed structure and ground state", "method": {"name": "B3LYP", "program": "dft", "in_general": "The crystal is relaxed with density functional theory in a plane-wave PAW code, using B3LYP, a hybrid functional that was fitted to molecules, with a fifth of exact exchange, with spin. DFT starts from a learned potential's guess (PET-MAD or PET-OMat) where that lies near the starting structure, and from the starting structure too where the guess goes far. A few collinear magnetic orders are tried wherever a moment survives, and the relaxation keeps the starting symmetry unless such an order lowers it. All this is at 0 K, for perfectly ordered crystals, without zero-point energy, spin–orbit coupling, a Hubbard U or long-range dispersion forces. Here r²SCAN relaxes each crystal first and searches its magnetic orders. B3LYP then relaxes it again on a coarser k-mesh, and its energy is corrected to the usual mesh by the change that r²SCAN shows between the two. In HSE06, where we tested it, that leaves an error of about 2 meV per atom in an insulator, and up to 20 in a metal. Where both functionals give a crystal no moments and a gap of over 0.15 eV, and r²SCAN shows that the coarser mesh displaces its structure, that is corrected in the same way.", "caveats": ["In a magnetic alloy or element, B3LYP has several states of the d orbitals, and one of lower symmetry may lie below this one. In our tests in HSE06 one did in four of eight such metals, by 0.04 to 0.21 eV per atom. Opposed spins can themselves lower the symmetry and reach such a state, so the difference between the two orders may be off by as much.", "The hcp Co that was compared keeps the crystal's symmetry. In our tests in HSE06, a state of its d orbitals with lower symmetry lay up to 0.11 eV per atom below that, though still above fcc Co."]}, "notes": ["In a magnetic alloy or element, B3LYP has several states of the d orbitals, and one of lower symmetry may lie below this one. In our tests in HSE06 one did in four of eight such metals, by 0.04 to 0.21 eV per atom. Opposed spins can themselves lower the symmetry and reach such a state, so the difference between the two orders may be off by as much.", "B3LYP began from r²SCAN's result, and ran on a coarser k-mesh. Its energy is corrected to the usual mesh by the change that r²SCAN shows between the two, which in a metal leaves it uncertain by 5 to 20 meV per atom.", "The hcp Co that was compared keeps the crystal's symmetry. In our tests in HSE06, a state of its d orbitals with lower symmetry lay up to 0.11 eV per atom below that, though still above fcc Co."], "values": {"volume_Å3_per_atom": 12.12, "density_g_per_cm3": 8.44, "formation_energy_eV_per_atom": -0.161, "band_gap_eV": 0.0, "magnetic_order": "ferromagnetic", "net_spin_moment_μB_per_formula_unit": 6.0, "largest_atomic_spin_moment_μB": 3.23}, "structure": {"cell": {"a": 5.789}, "sites": [["Co", "8c", 0.25, 0.25, 0.25], ["Fe", "4a", 0, 0, 0], ["Ge", "4b", 0.5, 0.5, 0.5]], "relaxed_in": "B3LYP", "starting_structure": "a calculated one from the Materials Project", "before_relaxation": {"space_group": "Fm-3m", "cell": {"a": 5.703}, "sites": [["Co", "8c", 0.25, 0.25, 0.25], ["Fe", "4a", 0, 0, 0], ["Ge", "4b", 0.5, 0.5, 0.5]]}}, "notes_on_the_results": {"notes": ["Relaxed Co₂FeGe: space group Fm-3m, 4 atoms in the primitive cell, 12.12 Å³ per atom, 8.44 g/cm³", "Neighbours: Co has 4 Fe at 2.51 Å, 4 Ge at 2.51 Å and 6 Co at 2.89 Å. Fe has 8 Co at 2.51 Å and 6 Ge at 2.89 Å. Ge has 8 Co at 2.51 Å and 6 Fe at 2.89 Å.", "Formation energy: −0.161 eV per atom, from ferromagnetic fcc Co (space group Fm-3m; B3LYP puts this form 191 meV per atom lower than hcp Co), ferromagnetic bcc Fe (space group Im-3m) and Ge (space group Fd-3m).", "Magnetism: ferromagnetic, with a net moment of 6.00 μB per formula unit (μ₀M = 1.442 T). The moments within atomic spheres, whose radii are about 0.4 of each atom's shortest bond and so grow with it, are Co 1.57, Fe 3.23, Ge −0.03 μB. r²SCAN searched the magnetic orders from nine collinear starts, and its best with opposed spins was then relaxed in B3LYP too. In B3LYP that lies 181 meV per Co or Fe atom above parallel spins, give or take 27 on these k-meshes. In r²SCAN itself, the best order with opposed spins lies 178 meV per Co or Fe atom above parallel spins.", "r²SCAN had relaxed the crystal to 11.59 Å³ per atom.", "Band gap (B3LYP): none, so it is a metal."]}, "run_times": {"this_calculation": ["r²SCAN single point, 13 runs: from 3 s (4 atoms, 9×9×9 k-mesh, light settings) to 60 s (16 atoms, 216 k-points, spin-polarised, light settings) on 4 vCPUs, summing to 2.5 min.", "r²SCAN single point (16 atoms, 490 k-points, spin-polarised): 15 s on 16 vCPUs (AMD EPYC).", "r²SCAN relaxation, 3 runs (spin-polarised): from 9 s (4 atoms, 9×9×9 k-mesh, 4 steps) to 47 s (4 atoms, 17×17×17 k-mesh, 5 steps) on 4 vCPUs (Intel Xeon), summing to 77 s.", "r²SCAN relaxation (8 atoms, 500 k-points, spin-polarised, 6 steps): 7 s on 16 vCPUs (AMD EPYC).", "r²SCAN relaxation (16 atoms, 210 k-points, spin-polarised, 7 steps): 5 s on one H100 GPU.", "r²SCAN single point, 3 runs (spin-polarised, light settings): from 16 s (4 atoms, 9×9×9 k-mesh) to 4.7 min (8 atoms, 432 k-points) on 4 vCPUs, summing to 6.0 min.", "B3LYP single point, 6 runs (spin-polarised): from 49 s (4 atoms, 8×8×8 k-mesh) to 7.8 min (8 atoms, 256 k-points) on 16 vCPUs, summing to 17 min.", "B3LYP relaxation, 2 runs (spin-polarised): 2.6 min (4 atoms, 8×8×8 k-mesh, 5 steps) and 11 min (8 atoms, 256 k-points, 6 steps) on 16 vCPUs (AMD EPYC).", "Together these used 8.8 vCPU-hours and 5 s of an H100."]}}